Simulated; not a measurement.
{"formula": "Ba2Au3In4Ge", "space_group": "P-4m2", "property": "orbital make-up of the electronic states", "method": {"name": "r²SCAN, with Löwdin's projections of the states", "program": "our DFT code", "known_error": "In our tests on 61 crystals, our DFT code and VASP agreed within 0.05 eV on a centre and 1 point on a share nine times in ten, but another choice of orbitals often changes a share by 10 to 60% of itself, and typically moves a centre by 0.1 eV, or by 0.3 for an early metal's d and 0.7 for a metal's p."}, "notes": ["Our DFT code projects the states on free atoms' orbitals, made orthogonal by Löwdin's method, and our own script averages over energy, so counts and shares are approximate.", "A shell's centre is the mean energy of the middle 80% of its filled states, over all its element's atoms, and its marks are the means around their 10% and 90% points. Its count includes its share of the bonds, so a formally empty shell has one too.", "Energies are from the Fermi level, and states are counted down to −12 eV, or −17 for Ba 5p, In 5s, In 5p, Ge 4s and Ge 4p. A shell may have gaps between its marks, so its centre is a mean and needn't be a level. Weight in a distant band can pull a mark far out, and the centre too.", "Densities of states are of both spins, and are converged to about 5%, except beside narrow peaks and in dips. Those at the Fermi level are averaged over about 0.1 eV, so beside a steep edge they take in its tail.", "The rest of the states lies in shells that aren't named, such as most elements' outer s, or in no orbital, as between the atoms. Most metals' empty p shells aren't projected on, so their neighbours' counts and shares take in part of that weight.", "The empty d shell of Ba is projected on for the shares, and not for the counts.", "The d shell of Ba is wide enough to take in part of the neighbours' states, so its weight at the Fermi level can be too high.", "These states are calculated without spin–orbit coupling, which would split Au 5d, Ba 5p and In 5p."], "structure": {"cell": {"a": 4.848, "c": 11.23}, "sites": [["Ba", "2g", 0, 0.5, 0.2435], ["Au", "1a", 0, 0, 0], ["Au", "2g", 0, 0.5, 0.6283], ["In", "1c", 0.5, 0.5, 0.5], ["In", "1d", 0, 0, 0.5], ["In", "2g", 0, 0.5, 0.8726], ["Ge", "1b", 0.5, 0.5, 0]], "relaxed_in": "r²SCAN", "starting_structure": "a calculated one from the Alexandria database"}, "values": {"filled_shells": {"Ba 5p": {"electrons_per_atom": 6.0, "centre_eV": -13.78, "lower_mark_eV": -13.9, "upper_mark_eV": -13.4}, "Au 5d": {"electrons_per_atom": 9.6, "centre_eV": -4.67, "lower_mark_eV": -5.5, "upper_mark_eV": -3.8}, "In 5s": {"electrons_per_atom": 1.4, "centre_eV": -5.37, "lower_mark_eV": -8.4, "upper_mark_eV": -1.5}, "In 5p": {"electrons_per_atom": 2.3, "centre_eV": -2.77, "lower_mark_eV": -7.6, "upper_mark_eV": -0.3}, "Ge 4s": {"electrons_per_atom": 1.5, "centre_eV": -8.08, "lower_mark_eV": -9.9, "upper_mark_eV": -2.9}, "Ge 4p": {"electrons_per_atom": 3.0, "centre_eV": -2.82, "lower_mark_eV": -6.8, "upper_mark_eV": -0.6}}, "states_at_the_fermi_level_per_eV_per_atom": 0.54, "mean_states_per_eV_per_atom_in_ranges_from_the_fermi_level": {"−1.5 to 0 eV": 0.45, "−0.3 to 0 eV": 0.55, "0 to 0.3 eV": 0.43, "0 to 1.5 eV": 0.36}, "shares_at_the_fermi_level_percent": {"In 5p": 43, "Ba 5d": 25, "Ge 4p": 9, "In 5s": 6, "Au 5d": 5, "Ge 4s": 1, "the rest": 10}, "states_at_the_fermi_level_per_eV_per_atom_of_its_element": {"Ba 5d": 0.68, "Au 5d": 0.099, "In 5s": 0.085, "In 5p": 0.59, "Ge 4s": 0.075, "Ge 4p": 0.47}}, "ground_state": {"method": "r²SCAN", "program": "our DFT code", "energy_above_hull_meV_per_atom": 29, "magnetic_order": "none"}, "notes_on_the_results": {"notes": ["Within 1.5 eV of the Fermi level the density of states, per eV and atom and averaged over about 0.1 eV, is highest (0.58) at −0.45 eV. Within 1.5 eV of the Fermi level it is lowest (0.30) at +1.20 eV."]}, "run_times": {"this_property": ["Our DFT code, r²SCAN single point with density of states, 2 runs (10 atoms, 256 k-points, 1,176-point k-mesh for the density of states): 48 s each on 16 vCPUs (AMD EPYC).", "Of these, the runs added for the analysis of the shells (methods run: r²SCAN) used 13 vCPU-minutes.", "Of these, the runs added for the analysis of the Fermi level (methods run: r²SCAN) used 13 vCPU-minutes.", "A calculation may also rest on runs that weren't added for it."]}}